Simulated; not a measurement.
{"formula": "NdMo6S8", "space_group": "R-3", "property": "electric field gradients and quadrupole couplings", "method": {"name": "r²SCAN", "program": "our DFT code", "known_error": "In our tests on 74 crystals, 83 quadrupole couplings of various elements lay typically 10% from the measured ones, and within 25% four times in five, though small ones can be far off."}, "notes": ["The gradients are for atoms at rest. Vzz is the tensor's principal value of largest size. A coupling is the size of eQVzz/h, for the isotope's tabulated quadrupole moment Q (Stone, IAEA, INDC(NDS)-0833, 2021). A site's number counts its element's sites in the structure's order.", "In our tests on five metals of lanthanides with 4f in the core, each relaxed in both codes, our DFT code's and VASP's gradients at atoms other than the lanthanide and Pt differed by up to a quarter, and small ones and their asymmetries by more.", "Any hyperfine field from the 4f moments of Nd is left out.", "The remaining notes are on the crystal's structure and ground state.", "Nd is calculated as trivalent, with its 4f electrons held in the core, so their moment and levels are left out. Its PAW file is pslibrary's, regenerated with an added f projector that was set by agreement with VASP."], "caution": "Some of these results are doubtful; see the notes after them.", "values": {"sites": {"Nd": {"Vzz_1e21_V_per_m2": null}, "Mo": {"Vzz_1e21_V_per_m2": -3.38, "asymmetry": 0.87, "isotope": "95Mo", "quadrupole_coupling_size_MHz": 1.8, "highest_NQR_line_MHz": 0.485}, "S1": {"Vzz_1e21_V_per_m2": 0.73, "asymmetry": 0.0, "Vzz_axis": "along c", "isotope": "33S", "quadrupole_coupling_size_MHz": 1.23, "highest_NQR_line_MHz": 0.613}, "S2": {"Vzz_1e21_V_per_m2": -3.52, "asymmetry": 0.44, "Vzz_axis": "at 57° to its shortest bond (to Mo)", "isotope": "33S", "quadrupole_coupling_size_MHz": 5.9, "highest_NQR_line_MHz": 3.05}}}, "structure": {"cell": {"a": 9.166, "c": 11.486}, "sites": [["Nd", "3a", 0, 0, 0], ["Mo", "18f", 0.016, 0.1743, 0.4038], ["S", "6c", 0, 0, 0.2429], ["S", "18f", 0.0015, 0.3763, 0.2507]], "relaxed_in": "r²SCAN", "starting_structure": "a calculated one from the Materials Project"}, "ground_state": {"method": "r²SCAN", "program": "our DFT code", "energy_above_hull_meV_per_atom": 0, "magnetic_order_without_4f_moments": "none"}, "notes_on_the_results": {"notes": ["In 10²¹ V/m², Vzz comes out as −15.5 (asymmetry 0.00) at Nd. That isn't given as a value, since the 4f electrons are frozen as a round shell, which leaves out their own gradient.", "By Löwdin's projections, S1's p orbital along the axis of Vzz holds 1.48 electrons, and the two across it 1.53 each on average; S2's p orbital along the axis of Vzz holds 1.58 electrons, and the two across it 1.50 each on average. These counts move charge from anions to cations, so they compare only between sites with like neighbours, and to about 0.03 electron. In our tests an imbalance of under 0.2 electron followed the gradient poorly.", "At Mo, a coarser mesh of k-points may change the gradient by up to a quarter, or by 0.04 × 10²¹ V/m² where it is small.", "Where the asymmetry is near 1, Vzz's sign and axis say little.", "The remaining notes are on the crystal's structure and ground state.", "The ground state's Fermi level lies about 0.2 eV below a gap of about 1.0 eV, with 1 hole between them for every 15 atoms."]}, "run_times": {"this_property": ["Our DFT code, r²SCAN single point with electric field gradients, 2 runs (15 atoms): 10 s (432 k-points) and 13 s (686 k-points) on 16 vCPUs (AMD EPYC).", "Our DFT code, r²SCAN single point (15 atoms, 432 k-points): 19 s on 16 vCPUs (AMD EPYC).", "Together these used 11 vCPU-minutes."]}}